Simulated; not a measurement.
{"formula": "TiMoFe4", "space_group": "F-43m", "property": "plasma frequency and Fermi velocity", "method": {"name": "r²SCAN", "program": "The DFT code and BoltzTraP2 26.3.1", "known_error": "In our tests on 28 metals, its plasma frequencies missed the measured ones by 13% in the median and were mostly too high, most of all in the magnets Fe and FeSn, at 1.7 and 2.6 times the measured."}, "notes": ["BoltzTraP2 interpolated the bands from 104 irreducible k-points. The sums over the Fermi surface are at 300 K, without spin–orbit coupling. The plasma frequency is Drude's, unscreened. All electrons are taken to have one mean free path λ, which isn't calculated. Correlations that make electrons heavier are left out.", "These are the figures of the magnetic order that is given, and can change much with that order.", "The remaining notes are on the crystal's structure and ground state.", "r²SCAN puts the magnetic metals Cr, Fe and Co too low in energy beside many of their compounds, so one that has been made can seem unstable, most of all where that element is among its competing phases.", "r²SCAN can give a metal moments that are too large, or that the real one lacks, and can choose the wrong order."], "values": {"plasma_frequency_eV": 3.37, "rms_fermi_velocity_1e5_m_per_s": 2.36, "resistivity_times_mean_free_path_1e-16_ohm_m2": 11.6, "spin_polarisation_of_current_percent": -9}, "structure": {"cell": {"a": 6.801}, "sites": [["Ti", "4a", 0, 0, 0], ["Mo", "4c", 0.25, 0.25, 0.25], ["Fe", "16e", 0.6247, 0.6247, 0.6247]], "relaxed_in": "r²SCAN", "starting_structure": "a calculated one from the Alexandria database"}, "ground_state": {"method": "r²SCAN", "program": "dft", "energy_above_hull_meV_per_atom": 123, "magnetic_order": "ferromagnetic"}, "notes_on_the_results": {"notes": ["The mean plasma frequency is 2.27 eV for the majority spin and 2.49 eV for the minority spin, which add in squares. In these sums the two spins have 0.74 and 0.28 states per eV and atom, with root-mean-square velocities of 1.87 and 3.35 × 10⁵ m/s. With one relaxation time, the current's spin polarisation is 9%, in favour of the minority spin."]}, "run_times": {"this_property": ["r²SCAN single point with band energies, 2 runs (6 atoms, 10×10×10 k-mesh, spin-polarised): 21 s (bands at 45 k-points) and 28 s (bands at 104 k-points) on 4 vCPUs (AMD EPYC).", "r²SCAN single point with band energies (6 atoms, 10×10×10 k-mesh, bands at 320 k-points, spin-polarised): 19 s on 16 vCPUs (AMD EPYC).", "BoltzTraP2, band interpolation and Boltzmann transport, 2 runs (6 atoms, 7 bands): 7 s (45 irreducible k-points) and 7 s (104 irreducible k-points) on 4 vCPUs (AMD EPYC).", "Together these used 9.3 vCPU-minutes."]}}